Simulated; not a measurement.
{"formula": "TlMgBr2Cl", "space_group": "P4/mmm", "property": "relaxed structure and formation energy", "method": {"name": "r²SCAN+rVV10", "program": "our DFT code"}, "notes": ["A learned potential took the relaxation's first steps, and DFT finished it. No distortion of lower symmetry was looked for, except any that an order of spins or orbitals brings, so the crystal may be unstable against one.", "The values with spin–orbit coupling rest on a further run, with no atom moved. All the others leave it out. In our tests on six compounds, our DFT code and VASP differed by 0.01 eV per atom on average in the coupling's effect on the formation energy.", "The hull is built from a list of measured and predicted phases of these elements, in the same method. Most of those were relaxed by a learned potential and then loosely by DFT, which in a few left the potential's cell as it was.", "Without spin–orbit coupling, which lowers free atoms of Tl, Pb, Bi and Po, the cohesive energy is too high.", "The formation energy is relative to hcp Tl, hcp Mg, solid Br₂ and Cl₂ molecules.", "Our list of phases has no other structure of this formula, so none was compared.", "Without spin–orbit coupling, the gap in r²SCAN+rVV10 of a halide of Tl or Pb is typically about 10% too narrow.", "With spin–orbit coupling a gap in r²SCAN+rVV10 is usually too narrow, so it needn't be nearer the real one than the gap without."], "values": {"formation_energy_eV_per_atom": -1.526, "energy_above_hull_meV_per_atom": 46, "cohesive_energy_eV_per_atom": 3.21, "band_gap_eV": 3.76, "gap_is_direct": false, "least_direct_gap_eV": 3.92, "density_g_per_cm3": 5.17, "volume_Å3_per_atom": 27.25, "magnetic_order": "none", "formation_energy_with_spin_orbit_eV_per_atom": -1.485, "band_gap_with_spin_orbit_eV": 3.36, "least_direct_gap_with_spin_orbit_eV": 3.52, "dimensions_of_bonding": 3, "is_polar": false, "nearest_neighbours_Å": {"Mg–Cl": 2.43, "Mg–Br": 2.65, "Tl–Br": 3.59}, "neighbours": {"Tl": "8 Br at 3.59 Å [distorted TlBr₈ cube]", "Mg": "2 Cl at 2.43 Å and 4 Br at 2.65 Å [MgCl₂Br₄ octahedron]", "Br": "2 Mg at 2.65 Å (180° apart) and 4 Tl at 3.59 Å", "Cl": "2 Mg at 2.43 Å (180° apart)"}, "shortest_distances_of_other_pairs_Å": {"Tl–Cl": 3.75}, "lowest_mixture_of_other_formulas": [{"formula": "TlMgBr3", "space_group": "Pnma", "share_of_atoms": 0.5, "formation_energy_eV_per_atom": -1.424, "structure_is_by_analogy": true}, {"formula": "MgCl2", "space_group": "R-3m", "share_of_atoms": 0.3, "formation_energy_eV_per_atom": -2.229, "structure_is_from": "the Materials Project"}, {"formula": "TlBr", "space_group": "Pm-3m", "share_of_atoms": 0.2, "formation_energy_eV_per_atom": -0.954, "structure_is_from": "the Materials Project"}], "energy_above_that_mixture_meV_per_atom": 46}, "structure": {"cell": {"a": 5.298, "c": 4.855}, "sites": [["Tl", "1a", 0, 0, 0], ["Mg", "1d", 0.5, 0.5, 0.5], ["Br", "2e", 0, 0.5, 0.5], ["Cl", "1c", 0.5, 0.5, 0]], "relaxed_in": "r²SCAN+rVV10", "before_relaxation": {"source": "a calculated one from the Alexandria database", "space_group": "P4/mmm", "cell": {"a": 5.4, "c": 4.926}, "sites": [["Tl", "1a", 0, 0, 0], ["Mg", "1d", 0.5, 0.5, 0.5], ["Br", "2e", 0, 0.5, 0.5], ["Cl", "1c", 0.5, 0.5, 0]]}}, "notes_on_the_results": {"notes": ["Through its 8 Br, Tl shares faces with 2 Tl, edges with 4 Tl and 8 Mg, and corners with 8 Tl. Through its 4 Br and 2 Cl, Mg shares edges with 8 Tl, and corners with 6 Mg (Mg–Cl/Br–Mg 180°).", "No moments survive from a start with parallel spins.", "The band gap is indirect, from M to Z. The least direct gap lies at Z."], "on_the_method": {"known_error": "On compounds with a large volume per atom in our tests, it missed measured formation enthalpies by 0.06 eV per atom and volumes by 1.7% on average. Its competing phases and elements may have used any of our builds. Put on one zero, their energies agreed within 0.13 meV per atom in nine of ten, but about one magnetic run in fifty ended in another state."}}, "run_times": {"relaxation_and_ground_state": ["The learned potential PET-MAD, first guess at the structure, which DFT may not use (5 atoms): 9 s on 4 vCPUs (Intel Xeon).", "Our DFT code, r²SCAN+rVV10 single point, 2 runs (5 atoms): 5 s (48 k-points) and 10 s (72 k-points, spin-polarised) on 4 vCPUs (Intel Xeon).", "Our DFT code, r²SCAN+rVV10 relaxation, 2 runs (5 atoms): 11 s (288 k-points, 3 steps) and 13 s (72 k-points, 5 steps) on 4 vCPUs (Intel Xeon).", "Our DFT code, r²SCAN+rVV10 single point with band energies, 2 runs (5 atoms, 72 k-points): 6 s (bands at 10 k-points) and 10 s (bands at 54 k-points) on 4 vCPUs (Intel Xeon).", "Our DFT code, r²SCAN+rVV10+SOC single point with band energies (5 atoms, 48 k-points, bands at 9 k-points): 8 s on 4 vCPUs (Intel Xeon).", "Our DFT code, r²SCAN+rVV10+SOC single point with band energies (5 atoms, 48 k-points, with a search for the band edges over many further k-points): 8 s on 16 vCPUs (Intel Xeon).", "Together these used 6.9 vCPU-minutes."]}}